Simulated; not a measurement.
{"formula": "TiFe2Co", "space_group": "F-43m", "property": "magnetocrystalline anisotropy and orbital moments", "method": {"name": "r²SCAN with spin–orbit coupling, by second variation with a local stand-in for r²SCAN's exchange–correlation kernel in the spins' response", "program": "dft", "known_error": "We haven't tested its orbital moments against measurements."}, "notes": ["Orbital moments are means over a site's atoms, within atomic spheres, in second variation, and positive where parallel to the atom's spin.", "The finest k-mesh has 729 points, with 41 empty bands and a smearing of 0.1 eV.", "An element's sites are numbered as they come in the structure.", "The remaining notes are on the crystal's structure and ground state.", "r²SCAN puts the magnetic metals Cr, Fe and Co too low in energy beside many of their compounds, so one that has been made can seem unstable, most of all where that element is among its competing phases.", "r²SCAN can give a metal moments that are too large, or that the real one lacks, and can choose the wrong order."], "values": {"anisotropy_constant_MJ_per_m3": null, "spin_magnetisation_T": 1.2, "orbital_moments_μB": {"spins along a": {"Ti": -0.015, "Fe1": 0.044, "Fe2": 0.034, "Co": 0.056}}}, "structure": {"cell": {"a": 5.812}, "sites": [["Ti", "4a", 0, 0, 0], ["Fe", "4b", 0.5, 0.5, 0.5], ["Fe", "4c", 0.25, 0.25, 0.25], ["Co", "4d", 0.75, 0.75, 0.75]], "relaxed_in": "r²SCAN", "starting_structure": "a calculated one from the Open Quantum Materials Database"}, "ground_state": {"method": "r²SCAN", "program": "dft", "energy_above_hull_meV_per_atom": 40, "magnetic_order": "ferrimagnetic"}, "notes_on_the_results": {"notes": ["Spin–orbit coupling is added to the collinear state by second variation. In r²SCAN the spin moments within atomic spheres are Ti −0.74, Fe1 2.91, Fe2 2.05, Co 1.55 μB.", "The crystal and its order are cubic, so to second order in the coupling no direction is favoured. The fourth-order constant that is left isn't calculated. In a metal it is usually some hundredths of a MJ/m³, but can be much more where an atom has a large orbital moment."]}, "run_times": {"this_property": ["r²SCAN single point with force-theorem magnetic anisotropy (4 atoms, 9×9×9 k-mesh, spin-polarised): 19 s on 4 vCPUs (AMD EPYC)."]}}